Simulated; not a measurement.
{"formula": "BaYIO6", "space_group": "P312", "property": "spin–orbit splittings at the band edges", "method": {"name": "r²SCAN with spin–orbit coupling", "program": "dft", "known_error": "In our tests on 11 semiconductors with no atom heavier than tellurium, r²SCAN's split-off energies were typically 5% under the measured ones (in Carrier and Wei, arXiv:cond-mat/0403409), while its gaps are usually too narrow, and its spin splittings have had only one test against measurement (Sakano et al., arXiv:1205.3005)."}, "notes": ["The bands, and so the gap, were made self-consistent with spin–orbit coupling, with no atom moved.", "The remaining notes are on the crystal's structure and ground state.", "The gap in r²SCAN is typically 20 to 30% too narrow, by our tests."], "structure": {"cell": {"a": 5.628, "c": 5.533}, "sites": [["Ba", "1a", 0, 0, 0], ["Y", "1d", "1/3", "2/3", 0.5], ["I", "1f", "2/3", "1/3", 0.5], ["O", "6l", 0.4017, 0.0488, 0.6952]], "relaxed_in": "r²SCAN", "starting_structure": "a calculated one from the Alexandria database"}, "values": {"r²SCAN_gap_without_the_coupling_eV": 3.03, "r²SCAN_gap_with_the_coupling_eV": 3.03, "valence_top_at": "Γ", "conduction_bottom_at": "Γ", "valence_spin_splitting_meV": 0, "valence_spin_splitting_coefficient_α_eV_Å": "under 0.05", "conduction_spin_splitting_meV": 0, "conduction_spin_splitting_coefficient_α_eV_Å": "under 0.05"}, "ground_state": {"method": "r²SCAN", "program": "dft", "energy_above_hull_meV_per_atom": 28, "magnetic_order": "none"}, "notes_on_the_results": {"notes": ["Without the coupling, the valence edge at Γ has three levels within 229 meV. With it, the second pair of levels there lies 215 meV lower than the first, and the third 252 meV lower. The closest fit to one threefold level has a split-off energy of 52 meV. That doesn't count as a value, since unrelated levels can fit an energy so far under their spread by chance.", "Without the coupling, the conduction edge isn't a threefold level that lies clear of the other bands, so it gets no split-off energy.", "Spins at the valence edge: the band's two branches lie within 1 meV of each other. Near Γ they have no splitting that is linear in k, or one with a coefficient under 0.05 eV Å. The fit gives about 0.032, which is too small to be resolved here.", "Spins at the conduction edge: the band's two branches lie within 1 meV of each other. Near Γ they have no splitting that is linear in k, or one with a coefficient under 0.05 eV Å."]}, "run_times": {"this_property": ["r²SCAN+SOC single point with band energies (9 atoms, 4×4×4 k-mesh, with a search for the band edges over many further k-points): 25 s on 16 vCPUs (Intel Xeon)."]}}